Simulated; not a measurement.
{"formula": "Mg4IrCu2", "space_group": "R-3m", "property": "Mössbauer parameters", "of": {"nucleus": "193Ir"}, "method": {"name": "r²SCAN", "program": "dft", "known_error": "These runs use's own PAW data, which differ from the ground state's."}, "notes": ["Spin–orbit coupling is left out, which can move the gradients at and beside Ir. In our tests it moved some heavy elements' by next to nothing, and Bi's in Bi₂Se₃ by over half.", "The line was fitted to shifts from −2.26 to +0.26 mm/s, so one outside that range may be further off."], "structure": {"cell": {"a": 4.382, "c": 21.231}, "sites": [["Mg", "6c", 0, 0, 0.1273], ["Mg", "6c", 0, 0, 0.3786], ["Ir", "3a", 0, 0, 0], ["Cu", "6c", 0, 0, 0.2573]], "relaxed_in": "r²SCAN", "starting_structure": "a calculated one from the Alexandria database"}, "values": {"sites": {"Ir": {"isomer_shift_mm_per_s": 0.28, "quadrupole_splitting_mm_per_s": -0.76, "Vzz_1e21_V_per_m2": -4.95, "asymmetry": 0, "Vzz_axis": "along c (towards a neighbouring Mg)"}}}, "ground_state": {"method": "r²SCAN", "program": "dft", "energy_above_hull_meV_per_atom": 99, "magnetic_order": "none"}, "notes_on_the_results": {"notes": ["The parameters are for atoms at rest. Velocities are for the γ ray of 73 keV. The splitting has the sign of eQVzz, for the ground level's tabulated quadrupole moment Q of +751 mb (Stone, IAEA, INDC(NDS)-0833, 2021).", "At Ir, a coarser mesh of k-points changes the quadrupole splitting by 0.05 mm/s.", "By Löwdin's projections in the DFT code, Ir's d orbitals hold 8.76 electrons, and dxy + dx²−y² − (dxz + dyz)/2 − dz² is +0.02, with z along the axis of Vzz. These counts move charge from anions to cations, so they compare only between sites with like neighbours, and to about 0.03 electron. A positive imbalance makes Vzz more positive, but uneven p orbitals, which aren't counted, often outweigh it.", "The isomer shift is against Ir metal, from the density at the nucleus by a straight line that is fitted to the measured shifts of 7 sites. So few sites make the known error itself unsure, and five of them are complex ions, which we calculated in salts of our own choice."]}, "run_times": {"this_property": ["r²SCAN single point with electric field gradients (7 atoms, 4,000 k-points): 85 s on 4 vCPUs (Intel Xeon).", "r²SCAN single point with electric field gradients on a coarser k-mesh as a check (7 atoms, 1,728 k-points): 18 s on 4 vCPUs (Intel Xeon).", "r²SCAN single point (7 atoms, 864 k-points): 32 s on 4 vCPUs (Intel Xeon).", "Together these used 9.0 vCPU-minutes."]}}